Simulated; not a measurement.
{"formula": "Y3Sc2Al3O12", "space_group": "Ia-3d", "property": "relaxed structure and ground state", "method": {"name": "r²SCAN", "program": "VASP 6.6.1", "in_general": "The crystal is relaxed with density functional theory in VASP, a plane-wave PAW code, using r²SCAN, a meta-GGA functional, with spin. DFT starts from a learned potential's guess (PET-MAD or PET-OMat) where that lies near the starting structure, and from the starting structure too where the guess goes far. A few collinear magnetic orders are tried wherever a moment survives, and the relaxation keeps the starting symmetry unless such an order lowers it. All this is at 0 K, for perfectly ordered crystals, without zero-point energy, spin–orbit coupling, a Hubbard U or long-range dispersion forces. VASP gives the energies, forces and stresses, and our own optimiser moves the atoms and the cell, with the stress corrected for the finite cutoff."}, "values": {"volume_Å3_per_atom": 11.72, "density_g_per_cm3": 4.46, "formation_energy_eV_per_atom": -3.717, "cohesive_energy_eV_per_atom": 6.96, "band_gap_eV": 4.96, "least_direct_gap_eV": 4.96, "magnetic_order": "none"}, "structure": {"cell": {"a": 12.333}, "sites": [["Y", "24c", 0.125, 0, 0.25], ["Sc", "16a", 0, 0, 0], ["Al", "24d", 0.375, 0, 0.25], ["O", "96h", 0.0315, 0.0567, 0.6568]], "relaxed_in": "r²SCAN", "starting_structure": "a calculated one from the Materials Project", "before_relaxation": {"space_group": "Ia-3d", "cell": {"a": 12.447}, "sites": [["Y", "24c", 0.125, 0, 0.25], ["Sc", "16a", 0, 0, 0], ["Al", "24d", 0.375, 0, 0.25], ["O", "96h", 0.0313, 0.0565, 0.6568]]}}, "notes_on_the_results": {"notes": ["Relaxed Y₃Sc₂Al₃O₁₂: space group Ia-3d, 80 atoms in the primitive cell, 11.72 Å³ per atom, 4.46 g/cm³", "Neighbours: Y has 8 O (4 at 2.35 and 4 at 2.45 Å). Sc has 6 O at 2.09 Å [ScO₆ octahedron, angles 86 to 94°]. Al has 4 O at 1.77 Å [AlO₄ tetrahedron, angles 99 to 115°]. O has 1 Al at 1.77 Å, 1 Sc at 2.09 Å (Al–O–Sc 126°) and 2 Y at 2.35 and 2.45 Å. The shortest Y–Al distance is 3.08 Å, Y–Sc 3.45 Å, Sc–Al 3.45 Å, Y–Y 3.78 Å and Al–Al 3.78 Å.", "Formation energy: −3.717 eV per atom, from hcp Y (space group P6_3/mmc, ferromagnetic in r²SCAN, unlike the real metal; the moments lower it by about 40 meV per atom), hcp Sc (space group P6_3/mmc, ferromagnetic in r²SCAN, unlike the real metal; the moments lower it by about 40 meV per atom), fcc Al (space group Fm-3m) and O₂ molecules.", "Magnetism: no moments survive from a start with parallel spins.", "Band gap (r²SCAN): 4.96 eV, direct, at Γ."]}, "run_times": {"this_calculation": ["The learned potential PET-MAD, first guess at the structure, which DFT may not use (80 atoms): 20 s on 4 vCPUs (AMD EPYC).", "VASP, r²SCAN single point, 2 runs (80 atoms): 22 min (3×3×3 k-mesh) and 26 min (2×2×2 k-mesh, spin-polarised, light settings) on 16 vCPUs (AMD EPYC).", "The learned potential PET-OMat, finite-difference Hessian to precondition DFT's relaxation (80 atoms): 17 s on 4 vCPUs (AMD EPYC).", "VASP, r²SCAN relaxation (80 atoms, 2×2×2 k-mesh, 2 steps): 21 min on 16 vCPUs (AMD EPYC).", "VASP, r²SCAN single point with band energies (80 atoms, 3×3×3 k-mesh, bands at 10 k-points): 51 min on 16 vCPUs (AMD EPYC).", "Together these used 32 vCPU-hours."]}}